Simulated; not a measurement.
{"formula": "C12H8CuI2N2O4", "space_group": "P2_1/c", "property": "magnetic ground state among collinear orders", "method": {"name": "r²SCAN+rVV10", "program": "dft", "known_error": "On insulators without a U in our tests, it told rightly whether a magnet has a net moment or is an antiferromagnet in 124 of 135, missed measured ordered moments by 0.4 μB on average, and gave an order to 9 of 22 that really have none. Its competing phases and elements may have used any of our builds. Put on one zero, their energies agreed within 0.13 meV per atom in nine of ten, but about one magnetic run in fifty ended in another state."}, "notes": ["The moments are spins alone, and a site's is that within a sphere whose radius is about 0.4 of its atom's shortest bond.", "A label such as O1 counts that element's sites, in the structure's order.", "The values with spin–orbit coupling rest on a further run, with no atom moved and the spins started along c. All the others leave it out.", "r²SCAN binds monovalent Cu in oxides too weakly against divalent Cu and the metal, by about 0.1 eV for each Cu atom in our test against measurement. So it makes Cu₂O unstable against CuO and Cu, though the real one is stable. r²SCAN binds monovalent Cu in halides too weakly against divalent Cu and the metal, by 0.3 to 0.5 eV for each Cu atom in our tests against measurement. So it makes the real CuCl, CuBr and CuI unstable, and halides with less Cu too stable.", "Without a U, the gap in r²SCAN+rVV10 of a compound with moments on an open d shell can be several times too narrow."], "caution": "Some of these results are doubtful; see the notes after them.", "values": {"magnetic_order": "antiferromagnetic", "kind_of_order_is_decided_in_this_method": false, "net_moment_μB_per_formula_unit": 0.0, "site_moments_μB": {"N": [0.06, -0.06], "Cu": [0.64, -0.64], "O1": [0.07, -0.07]}, "with_spin_orbit": {"sizes_of_spin_moments_μB": {"Cu": 0.64}}, "without_it_on_the_same_k_points": {"sizes_of_spin_moments_μB": {"Cu": 0.64}}, "list_of_orders": [{"order": "spins opposed in all of the Cu–Cu pairs at 5.56 Å and all at 8.70 Å", "energy_meV_per_magnetic_atom": -0.2}, {"order": "the ground state's order (spins opposed in none of the Cu–Cu pairs at 5.56 Å and all at 8.70 Å)", "energy_meV_per_magnetic_atom": -0.1}, {"order": "spins opposed in all of the Cu–Cu pairs at 5.56 Å and half at 8.70 Å", "energy_meV_per_magnetic_atom": -0.1}, {"order": "spins opposed in none of the Cu–Cu pairs at 5.56 Å and half at 8.70 Å", "energy_meV_per_magnetic_atom": -0.1}, {"order": "parallel spins", "energy_meV_per_magnetic_atom": 0}]}, "structure": {"cell": {"a": 5.562, "b": 12.616, "c": 11.995, "beta": 115.76}, "sites": [["N", "4e", 0.0526, 0.0949, 0.8828], ["H", "4e", 0.3171, 0.7309, 0.8753], ["H", "4e", 0.3458, 0.5863, 0.7399], ["H", "4e", 0.4567, 0.1111, 0.9956], ["H", "4e", 0.5202, 0.2533, 0.8674], ["Cu", "2a", 0, 0, 0], ["C", "4e", 0.1046, 0.246, 0.2364], ["C", "4e", 0.1281, 0.1552, 0.1612], ["C", "4e", 0.1412, 0.7056, 0.7949], ["C", "4e", 0.1589, 0.6261, 0.7196], ["C", "4e", 0.2916, 0.1389, 0.9119], ["C", "4e", 0.3252, 0.2184, 0.8405], ["O", "4e", 0.0901, 0.6249, 0.4276], ["O", "4e", 0.3484, 0.113, 0.186], ["I", "4e", 0.2013, 0.5439, 0.1007]], "relaxed_in": "r²SCAN+rVV10", "starting_structure": "a measured one from the Crystallography Open Database"}, "ground_state": {"method": "r²SCAN+rVV10", "program": "dft", "energy_above_hull_meV_per_atom": 254}, "notes_on_the_results": {"notes": ["By their coarse meshes of k-points, the list's energies can be several meV off.", "The lowest orders that were compared lie within 1 meV per magnetic atom of each other, so in this method the crystal would order only below about 10 K, if at all, unless other pairs of spins couple more strongly.", "The magnetic order is undecided, since the lowest states are too close to rank with confidence. One of them has a net moment of 1.0 μB per formula unit, and the values are for another. Spins are parallel out to 5.56 Å, and opposed in all of the Cu–Cu pairs at 8.70 Å and in all at 8.81 Å. The spins form alternating (010) layers, 6.3 Å apart.", "This is the lowest state found from seven collinear starts. The list's distances and energies, per Cu, are from rougher runs with fewer k-points, on the structure relaxed from parallel spins. With the full k-points, and relaxed only where that promised a gain, this state lies 0.1 meV per Cu below parallel spins. Relaxing this order promised next to no gain, so its structure is the one to which the parallel start relaxed. The order that is lowest in the list has no final run to set against this one, so the pattern of the opposed spins is in doubt. In the rougher runs, an opposed order at −0.2 meV per Cu has a gap in r²SCAN+rVV10 that is 0.06 eV wider than parallel spins'. The list leaves out further states, from −0.1 up."]}}